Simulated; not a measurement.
{"formula": "Ti6AgSn", "space_group": "P-6m2", "property": "orbital make-up of the electronic states", "method": {"name": "r²SCAN, with Löwdin's projections of the states", "program": "our DFT code", "known_error": "In our tests on 61 crystals, our DFT code and VASP agreed within 0.05 eV on a centre and 1 point on a share nine times in ten, but another choice of orbitals often changes a share by 10 to 60% of itself, and typically moves a centre by 0.1 eV, or by 0.3 for an early metal's d and 0.7 for a metal's p."}, "notes": ["Our DFT code projects the states on free atoms' orbitals, made orthogonal by Löwdin's method, and our own script averages over energy, so counts and shares are approximate.", "A shell's centre is the mean energy of the middle 80% of its filled states, over all its element's atoms, and its marks are the means around their 10% and 90% points. Its count includes its share of the bonds, so a formally empty shell has one too.", "Energies are from the Fermi level, and states are counted down to −12 eV, or −17 for Ti 3d, Sn 5s and Sn 5p. A shell may have gaps between its marks, so its centre is a mean and needn't be a level. Weight in a distant band can pull a mark far out, and the centre too.", "Densities of states are of both spins, and are converged to about 5%, except beside narrow peaks and in dips. Those at the Fermi level are averaged over about 0.1 eV, so beside a steep edge they take in its tail.", "The rest of the states lies in shells that aren't named, such as most elements' outer s, or in no orbital, as between the atoms. Most metals' empty p shells aren't projected on, so their neighbours' counts and shares take in part of that weight.", "These states are calculated without spin–orbit coupling, which would split Sn 5p.", "The remaining notes are on the crystal's structure and ground state.", "r²SCAN can give a metal moments that are too large, or that the real one lacks, and can choose the wrong order."], "caution": "The crystal's structure or ground state is in some doubt; see the notes after the results.", "values": {"filled_shells": {"Ti 3d": {"electrons_per_atom": 3.0, "centre_eV": -1.26, "lower_mark_eV": -3.5, "upper_mark_eV": -0.3}, "Ag 4d": {"electrons_per_atom": 9.7, "centre_eV": -5.27, "lower_mark_eV": -5.5, "upper_mark_eV": -4.5}, "Sn 5s": {"electrons_per_atom": 1.4, "centre_eV": -8.31, "lower_mark_eV": -8.9, "upper_mark_eV": -5.1}, "Sn 5p": {"electrons_per_atom": 3.3, "centre_eV": -3.13, "lower_mark_eV": -5.1, "upper_mark_eV": -1.3}}, "states_at_the_fermi_level_per_eV_per_atom": 0.59, "mean_states_per_eV_per_atom_in_ranges_from_the_fermi_level": {"−1.5 to 0 eV": 1.19, "−0.3 to 0 eV": 0.65, "0 to 0.3 eV": 0.86, "0 to 1.5 eV": 1.14}, "shares_at_the_fermi_level_percent": {"Ti 3d": 89, "Sn 5p": 2, "Ag 4d": 1, "the rest": 8}, "states_at_the_fermi_level_per_eV_per_atom_of_its_element": {"Ti 3d": 0.69, "Ag 4d": 0.066, "Sn 5s": 0.004, "Sn 5p": 0.085}}, "structure": {"cell": {"a": 5.852, "c": 4.781}, "sites": [["Ti", "3j", 0.4996, 0.5004, 0], ["Ti", "3k", 0.8315, 0.1685, 0.5], ["Ag", "1a", 0, 0, 0], ["Sn", "1d", "1/3", "2/3", 0.5]], "relaxed_in": "r²SCAN", "starting_structure": "a calculated one from the Alexandria database"}, "ground_state": {"method": "r²SCAN", "program": "our DFT code", "energy_above_hull_meV_per_atom": 63, "magnetic_order": "antiferromagnetic"}, "notes_on_the_results": {"notes": ["Within 1.5 eV of the Fermi level the density of states, per eV and atom and averaged over about 0.1 eV, is highest (1.53) at −0.95 eV. It stays above half of that from −1.63 to −0.23 eV, which reaches beyond those 1.5 eV. Within 1.5 eV of the Fermi level it is lowest (0.56) at −0.05 eV.", "The remaining notes are on the crystal's structure and ground state.", "In its magnetic order, a distortion strains the crystal by up to 1.0% and shifts atoms by up to 0.05 Å, which is averaged out in the structure that is given."]}, "run_times": {"this_property": ["Our DFT code, r²SCAN single point with density of states (16 atoms, 192 k-points, 1,078-point k-mesh for the density of states, spin-polarised): 6.2 min on 16 vCPUs (Intel Xeon)."]}}